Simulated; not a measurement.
{"formula": "Li3Y3HfSe8", "space_group": "R-3m", "property": "relaxed structure and formation energy", "method": {"name": "r²SCAN", "program": "dft", "known_error": "On compounds other than oxides and halides in our tests, it missed measured formation enthalpies by 0.06 eV per atom and volumes by 1.6% on average. Its competing phases and elements may have used any of our builds. Put on one zero, their energies agreed within 0.13 meV per atom in nine of ten, but about one magnetic run in fifty ended in another state."}, "notes": ["A learned potential took the relaxation's first steps, and DFT finished it. No distortion of lower symmetry was looked for, except any that an order of spins or orbitals brings, so the crystal may be unstable against one.", "The values with spin–orbit coupling rest on a further run, with no atom moved. All the others leave it out.", "The hull is built from a list of measured and predicted phases of these elements, in the same method. Most of those were relaxed by a learned potential and then loosely by DFT, which in a few left the potential's cell as it was.", "In our tests the cohesive energies of 22 transition metals missed by 0.4 eV per atom on average, and a compound carries its elements' errors in proportion.", "A label such as Se1 counts that element's sites, in the structure's order.", "Our list of phases has no other structure of this formula, so none was compared.", "The gap in r²SCAN is typically 20 to 30% too narrow, by our tests.", "With spin–orbit coupling a gap in r²SCAN is usually too narrow, so it needn't be nearer the real one than the gap without."], "values": {"formation_energy_eV_per_atom": -1.877, "energy_above_hull_meV_per_atom": 3, "cohesive_energy_eV_per_atom": 4.79, "band_gap_eV": 1.69, "gap_is_direct": false, "least_direct_gap_eV": 1.7, "density_g_per_cm3": 5.02, "volume_Å3_per_atom": 24.22, "magnetic_order": "none", "formation_energy_with_spin_orbit_eV_per_atom": -1.876, "band_gap_with_spin_orbit_eV": 1.57, "least_direct_gap_with_spin_orbit_eV": 1.57, "dimensions_of_bonding": 3, "is_polar": false, "nearest_neighbours_Å": {"Hf–Se": 2.7, "Li–Se": 2.81, "Y–Se": 2.84}, "neighbours": {"Li": "6 Se (4 at 2.81 and 2 at 2.82 Å) [LiSe₆ octahedron, angles 85 to 95°]", "Y": "6 Se (2 at 2.84 and 4 at 2.86 Å) [YSe₆ octahedron, angles 84 to 96°]", "Hf": "6 Se at 2.70 Å [HfSe₆ octahedron]", "Se1": "3 Li at 2.82 Å and 3 Y at 2.84 Å", "Se2": "1 Hf at 2.70 Å, 2 Li at 2.81 Å and 2 Y at 2.86 Å"}, "shortest_distances_of_other_pairs_Å": {"Li–Y": 3.99, "Li–Hf": 3.99}, "lowest_mixture_of_other_formulas": [{"formula": "LiYSe2", "space_group": "R-3m", "share_of_atoms": 0.8, "formation_energy_eV_per_atom": -1.961, "structure_is_from": "the Materials Project"}, {"formula": "HfSe2", "space_group": "P-3m1", "share_of_atoms": 0.2, "formation_energy_eV_per_atom": -1.554, "structure_is_from": "the Materials Project"}], "energy_above_that_mixture_meV_per_atom": 3}, "structure": {"cell": {"a": 8.045, "c": 19.443}, "sites": [["Li", "9d", 0.5, 0, 0.5], ["Y", "9e", 0.5, 0, 0], ["Hf", "3a", 0, 0, 0], ["Se", "6c", 0, 0, 0.249], ["Se", "18h", 0.1577, 0.8423, 0.0807]], "relaxed_in": "r²SCAN", "before_relaxation": {"source": "a calculated one from the Alexandria database", "space_group": "R-3m", "cell": {"a": 8.063, "c": 19.51}, "sites": [["Li", "9d", 0.5, 0, 0.5], ["Y", "9e", 0.5, 0, 0], ["Hf", "3a", 0, 0, 0], ["Se", "6c", 0, 0, 0.2484], ["Se", "18h", 0.1576, 0.8424, 0.0812]]}}, "notes_on_the_results": {"notes": ["Through its 6 Se, Li shares edges with 4 Li, 4 Y and 2 Hf, and corners with 6 Y. Through its 6 Se, Y shares edges with 4 Li, 4 Y and 2 Hf, and corners with 6 Li. Through its 6 Se, Hf shares edges with 6 Li and 6 Y.", "The formation energy is relative to bcc Li, hcp Y (ferromagnetic in r²SCAN, unlike the real metal; the moments lower that metal by about 40 meV per Y atom), hcp Hf and trigonal Se.", "No moments survive from a start with parallel spins.", "The band gap is indirect, from a point near k = (0.09, 0.07, 0) to Γ. At their nearest, the two edges' k-points lie 0.13 Å⁻¹ apart. The least direct gap lies at Γ. Here k is in the reciprocal axes of the conventional cell."]}, "run_times": {"relaxation_and_ground_state": ["The learned potential PET-MAD, first guess at the structure, which DFT may not use (15 atoms): 9 s on 4 vCPUs (AMD EPYC).", "r²SCAN single point, 3 runs (15 atoms): from 9 s (16 k-points) to 25 s (5×5×5 k-mesh) on 4 vCPUs (Intel Xeon), summing to 55 s.", "r²SCAN relaxation (15 atoms, 3×3×3 k-mesh, 5 steps): 22 s on 4 vCPUs (Intel Xeon).", "r²SCAN single point with band energies (15 atoms, 3×3×3 k-mesh, bands at 42 k-points): 9 s on 16 vCPUs (Intel Xeon).", "r²SCAN single point with band energies, 3 runs (15 atoms, 3×3×3 k-mesh): from 12 s (bands at 3 k-points) to 20 s (bands at 15 k-points) on 4 vCPUs (Intel Xeon), summing to 51 s.", "r²SCAN+SOC single point with band energies, 2 runs (15 atoms, 16 k-points): 12 s (bands at 8 k-points) and 21 s (with a search for the band edges over many further k-points) on 16 vCPUs (Intel Xeon).", "Together these used 20 vCPU-minutes."]}}